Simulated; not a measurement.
{"formula": "Pb5Ti5O14", "space_group": "P1", "property": "point defect", "of": {"defect": "C on O's site", "site": ["O", "1a", 0.4219, 0.7766, 0.8882]}, "method": {"name": "r²SCAN supercell at one k-point, searched from several starting structures in PBEsol, corrected for its size, and set against HSE06's band edges", "program": "VASP 6.6.1, with our DFT code for the band edges and the permittivity, and pydefect 0.10.1 for the correction", "known_error": "Twenty-four acceptors' levels were 0.26 eV from measured ones on average, and mostly too deep; formation energies were 0.5 eV off for Schottky and Frenkel pairs, nearly all in halides, and a like calculation of neutral oxygen vacancies was 0.8 eV off."}, "notes": ["Charges from 0 to −2 were calculated, in a supercell of 72 atoms whose images lie 9.8 Å apart. There, at one mean-value k-point, away from Γ, VASP relaxed eleven defect structures with PBEsol, and then, with r²SCAN, the best at each charge that the defect held. A relaxation stops, often at its first step in the second functional, once it is predicted to gain under 4 meV more in the first or 8 meV in the second, and that gain is counted. One that runs out of steps may have up to 50 meV left. The size correction (after Kumagai and Oba) uses a static permittivity of 18 to 66 by axis. Of three sites it is on the one that is lowest at a charge of −2, by 0.02 and 0.27 eV in PBEsol. Its other charges were started only there, and on another site its levels may differ. Of the 14 sites that O has, only three were calculated.", "Only the nearest neighbours are listed, so longer bonds may be left out."], "caution": "Some of these results are doubtful; see the notes after them.", "structure": {"cell": {"a": 6.003, "b": 7.093, "c": 8.505, "alpha": 77.42, "beta": 72.6, "gamma": 82.58}, "sites": [["Pb", "1a", 0, 0, 0], ["Pb", "1a", 0.1799, 0.8269, 0.6375], ["Pb", "1a", 0.4112, 0.6271, 0.2199], ["Pb", "1a", 0.6113, 0.429, 0.8156], ["Pb", "1a", 0.8039, 0.2216, 0.4088], ["Ti", "1a", 0.0509, 0.5223, 0.0145], ["Ti", "1a", 0.226, 0.3504, 0.602], ["Ti", "1a", 0.4351, 0.1352, 0.2098], ["Ti", "1a", 0.6155, 0.9598, 0.7982], ["Ti", "1a", 0.8335, 0.7419, 0.4054], ["O", "1a", -0.0089, 0.2037, 0.6751], ["O", "1a", -0.0026, 0.6831, 0.1817], ["O", "1a", 0.0916, 0.5857, 0.4852], ["O", "1a", 0.1903, 0.4918, 0.7851], ["O", "1a", 0.2039, 0.9879, 0.285], ["O", "1a", 0.3009, 0.3761, 0.0868], ["O", "1a", 0.3989, 0.2881, 0.3832], ["O", "1a", 0.4219, 0.7766, 0.8882], ["O", "1a", 0.4803, 0.1863, 0.6861], ["O", "1a", 0.6016, 0.0802, 0.9836], ["O", "1a", 0.6103, 0.5847, 0.4809], ["O", "1a", 0.6917, 0.9776, 0.2868], ["O", "1a", 0.7962, 0.8851, 0.5879], ["O", "1a", 0.7973, 0.3976, 0.0805]], "relaxed_in": "r²SCAN", "starting_structure": "a calculated one from the Alexandria database"}, "values": {"host_band_gap_eV": 1.38, "stable_charges": [0, -2], "further_charges_may_be_stable": true, "transition_levels": [{"charges": "0/-2", "above_valence_band_eV": 0.57, "below_conduction_band_eV": 0.8}], "formation_energy_with_fermi_level_at_valence_band_top_eV": {"0": 3.23, "-2": 4.38}, "formation_energy_with_fermi_level_in_mid_gap_eV": 3.0, "growth_for_these_energies": {"favours_the_defect": "most", "chemical_potentials_from_elements_at_0_K_eV": {"C": 0.0, "O": -2.7}, "in_equilibrium_with": ["the phases into which the crystal would decompose, in its place", "elemental C", "elemental Pb", "solid PbTiO₃ from the Materials Project", "solid PbTi₃O₇ from the Materials Project"]}}, "ground_state": {"method": "r²SCAN", "program": "our DFT code", "energy_above_hull_meV_per_atom": 104, "magnetic_order": "none"}, "notes_on_the_results": {"notes": ["Aligned by the mean electrostatic potential, HSE06's valence-band top lies 0.13 eV below r²SCAN's, and its conduction-band bottom 0.55 eV above r²SCAN's, whose gap is 0.70 eV with the supercell's settings. These values leave out spin–orbit coupling, which widens the ground state's gap by 0.06 eV. Unless it is said below, a deep level stays put while those edges move, so its depth changes by that edge's shift.", "The level (0/−2) is where those two charges cross, but the charge −1 may be stable between them, since not every starting structure settled in the search for a distortion that traps its hole. The charge of 0 may not be stable at all, since the state at a charge of −1 may lie lower.", "At a charge of −2, it has 1 Ti at 1.91 Å, where O had 1 Ti at 1.75 Å. At a charge of 0, it has 2 Ti at 1.92 to 2.30 Å, where O had 1 Ti at 1.75 Å, and lies 0.4 Å off the site.", "These energies put the crystal 104 meV per atom above its competing phases of other formulas, so it is taken as level with them, which narrows the chemical potentials' range or fixes them.", "No run was made at a positive charge, since the search stops where PBEsol shows no level of the defect's own for more holes, so such a state isn't ruled out. Not every starting structure settled in the search for a distortion that traps a hole at a charge of −2, so a lower state at a charge of −1 may have been missed.", "These further numbers aren't settled. A state at a charge of −1 isn't counted, since a carrier might trap itself more deeply. If it is counted, then by r²SCAN's own states, at 0, −1 and −2, the metastable (−1/−2) lies 0.51 eV above the valence-band top. At a charge of −1 the search for a trapped hole found one that is bound by 0.19 eV, but its level reached the gap's other edge, where this method can't follow it. The distortion that traps the hole costs 0.75 eV, so that its light would peak at 0.44 eV.", "O₂ is taken as no richer than at 1000 K and 1 bar, and all else is at 0 K. No growth is in equilibrium with so unstable a crystal. Its own atoms' chemical potentials are on average 0.10 eV higher than those that are used, and one element's may be many times that, which would shift the formation energies, but not the levels.", "The remaining notes are on the crystal's structure and ground state.", "At its size, the gap in r²SCAN is typically 20 to 40% too narrow, by our tests, and can be under half the real one."]}, "run_times": {"this_property": ["Our DFT code, r²SCAN single point (24 atoms, 32 k-points): 29 s on 4 vCPUs (AMD EPYC).", "Our DFT code, r²SCAN single point (24 atoms, 120 k-points): 26 s on 16 vCPUs (AMD EPYC).", "Our DFT code, HSE06 single point with band energies (24 atoms, 48 k-points, bands at 6 k-points): 5.8 min on 32 vCPUs (AMD EPYC).", "Our DFT code, r²SCAN single point with band energies (24 atoms, 60 k-points, bands at 4 k-points): 18 s on 16 vCPUs (AMD EPYC).", "Our DFT code, r²SCAN DFPT Γ-point phonons, permittivity and Born charges with their ground state (24 atoms, 75 k-points, further k-points of its own for the field's response): 4.3 min on 16 vCPUs (AMD EPYC).", "pydefect, finite-size charge corrections, 15 runs: 2 to 3 s each on 4 vCPUs, summing to 34 s.", "Its runs, timed or not, include those on the perfect crystal, and any on an element, but not those behind its hull of competing phases."]}}